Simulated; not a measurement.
{"series": "Ions by the loss of Br from Nb(NtBu)Brₙ, in the gas", "what_changes": "the number of Br ligands, n", "about": "These values are gathered from the members' own records, and the series may have further members that aren't given here. A pair of members is compared in the methods that have both. The methods disagree on it if two put it in opposite orders, each by more than any stated margin, and it's otherwise too close to tell if one is within that margin. Signs are counted likewise. A percentage is null where the mean size is within the margin. Agreement between methods doesn't show that they're right.", "quantities": [{"quantity": "the threshold at 0 K of dissociative attachment, with the electron on what is lost, in eV", "methods_and_checks": ["A threshold is the least energy that an electron has to bring for the parts at rest, with no barrier or resonance calculated, and a negative one means that the step gives out energy. Single points in PySCF, in a triple-zeta basis with diffuse functions (quadruple zeta for CCSD(T)), on ωB97X-D3(BJ) structures, with a shared spin–orbit shift and, unless the value is vertical, zero-point energy. A member may never have been made. Each ion has the lowest form that any start reached. Other isomers weren't searched for, and may lie lower. Thresholds of attachment aren't checked against measurements."], "members": [{"member": "e⁻ + Nb(NtBu)Br → Nb(NtBu) + Br⁻", "ωB97M-V": 0.86, "PBE0-D3(BJ)": 0.77, "r²SCAN-D4": 0.8, "B2GP-PLYP-D3(BJ)": 1.0, "CCSD(T)": 0.86}, {"member": "e⁻ + Nb(NtBu)Br2 → Nb(NtBu)Br + Br⁻", "ωB97M-V": 1.0, "PBE0-D3(BJ)": 1.01, "r²SCAN-D4": 1.04, "B2GP-PLYP-D3(BJ)": 1.2}, {"member": "e⁻ + Nb(NtBu)Br3 → Nb(NtBu)Br2 + Br⁻", "ωB97M-V": 0.53, "PBE0-D3(BJ)": 0.67, "r²SCAN-D4": 0.71, "B2GP-PLYP-D3(BJ)": 0.89}], "agreement": {"margin": 0.05, "all methods": {"on_each_member's_sign": {"agree": 3, "disagree": 0}, "on_each_pair's_order": {"agree": 3, "disagree": 0}}, "PBE0-D3(BJ) against ωB97M-V": {"on_each_member's_sign": {"agree": 3, "disagree": 0}, "on_each_pair's_order": {"agree": 3, "disagree": 0}, "mean_difference": 0.02, "mean_absolute_difference_as_percent_of_the_mean_size": 10.0, "mean_absolute_difference_in_changes_between_members_as_percent_of_their_mean_size": 48.9}, "r²SCAN-D4 against ωB97M-V": {"on_each_member's_sign": {"agree": 3, "disagree": 0}, "on_each_pair's_order": {"agree": 3, "disagree": 0}, "mean_difference": 0.0533, "mean_absolute_difference_as_percent_of_the_mean_size": 11.7, "mean_absolute_difference_in_changes_between_members_as_percent_of_their_mean_size": 51.1}, "B2GP-PLYP-D3(BJ) against ωB97M-V": {"on_each_member's_sign": {"agree": 3, "disagree": 0}, "on_each_pair's_order": {"agree": 3, "disagree": 0}, "mean_difference": 0.233, "mean_absolute_difference_as_percent_of_the_mean_size": 29.3, "mean_absolute_difference_in_changes_between_members_as_percent_of_their_mean_size": 46.8}}}, {"quantity": "the threshold at 0 K of dissociative ionisation, in eV", "methods_and_checks": ["A threshold is the least energy that an electron has to bring for the parts at rest, with no barrier or resonance calculated, and a negative one means that the step gives out energy. Single points in PySCF, in a triple-zeta basis with diffuse functions (quadruple zeta for CCSD(T)), on ωB97X-D3(BJ) structures, with a shared spin–orbit shift and, unless the value is vertical, zero-point energy. A member may never have been made. Each ion has the lowest form that any start reached. Other isomers weren't searched for, and may lie lower. The check that follows covers only the members that are marked as within it. On 16 measured thresholds of dissociative ionisation (of halomethanes, three hydrides and three carbonyls), ωB97M-V is off by a mean of 0.25 eV (2.1%), which passes the limit of 3% that was set beforehand, as do its trends."], "members": [{"member": "e⁻ + Nb(NtBu)Br → Nb(NtBu)⁺ + Br + 2 e⁻", "ωB97M-V": 10.35, "PBE0-D3(BJ)": 10.51, "r²SCAN-D4": 10.6, "B2GP-PLYP-D3(BJ)": 10.62, "CCSD(T)": 10.6}, {"member": "e⁻ + Nb(NtBu)Br2 → Nb(NtBu)Br⁺ + Br + 2 e⁻", "ωB97M-V": 11.01, "PBE0-D3(BJ)": 11.02, "r²SCAN-D4": 11.09, "B2GP-PLYP-D3(BJ)": 11.06}, {"member": "e⁻ + Nb(NtBu)Br3 → Nb(NtBu)Br2⁺ + Br + 2 e⁻", "ωB97M-V": 11.35, "PBE0-D3(BJ)": 11.37, "r²SCAN-D4": 11.42, "B2GP-PLYP-D3(BJ)": 11.4}], "agreement": {"margin": 0.05, "all methods": {"on_each_member's_sign": {"agree": 3, "disagree": 0}, "on_each_pair's_order": {"agree": 3, "disagree": 0}}, "PBE0-D3(BJ) against ωB97M-V": {"on_each_member's_sign": {"agree": 3, "disagree": 0}, "on_each_pair's_order": {"agree": 3, "disagree": 0}, "mean_difference": 0.0633, "mean_absolute_difference_as_percent_of_the_mean_size": 0.6, "mean_absolute_difference_in_changes_between_members_as_percent_of_their_mean_size": 15.0}, "r²SCAN-D4 against ωB97M-V": {"on_each_member's_sign": {"agree": 3, "disagree": 0}, "on_each_pair's_order": {"agree": 3, "disagree": 0}, "mean_difference": 0.133, "mean_absolute_difference_as_percent_of_the_mean_size": 1.2, "mean_absolute_difference_in_changes_between_members_as_percent_of_their_mean_size": 18.0}, "B2GP-PLYP-D3(BJ) against ωB97M-V": {"on_each_member's_sign": {"agree": 3, "disagree": 0}, "on_each_pair's_order": {"agree": 3, "disagree": 0}, "mean_difference": 0.123, "mean_absolute_difference_as_percent_of_the_mean_size": 1.1, "mean_absolute_difference_in_changes_between_members_as_percent_of_their_mean_size": 22.0}}}, {"quantity": "the threshold at 0 K of dissociative attachment, with the electron on what remains, in eV", "methods_and_checks": ["A threshold is the least energy that an electron has to bring for the parts at rest, with no barrier or resonance calculated, and a negative one means that the step gives out energy. Single points in PySCF, in a triple-zeta basis with diffuse functions (quadruple zeta for CCSD(T)), on ωB97X-D3(BJ) structures, with a shared spin–orbit shift and, unless the value is vertical, zero-point energy. A member may never have been made. Each ion has the lowest form that any start reached. Other isomers weren't searched for, and may lie lower. Thresholds of attachment aren't checked against measurements."], "members": [{"member": "e⁻ + Nb(NtBu)Br → Nb(NtBu)⁻ + Br", "note": "In the reference determinant of CCSD(T), Nb(NtBu)⁻ is a mixture of spins (⟨S²⟩ is 2.29, against 2.00 for a pure triplet), which makes CCSD(T) and B2GP-PLYP-D3(BJ) less sure.", "ωB97M-V": 3.17, "PBE0-D3(BJ)": 3.33, "r²SCAN-D4": 3.43, "B2GP-PLYP-D3(BJ)": 3.46, "CCSD(T)": 3.07}, {"member": "e⁻ + Nb(NtBu)Br2 → Nb(NtBu)Br⁻ + Br", "ωB97M-V": 2.75, "PBE0-D3(BJ)": 2.77, "r²SCAN-D4": 2.87, "B2GP-PLYP-D3(BJ)": 3.07}, {"member": "e⁻ + Nb(NtBu)Br3 → Nb(NtBu)Br2⁻ + Br", "ωB97M-V": 1.9, "PBE0-D3(BJ)": 2.15, "r²SCAN-D4": 2.32, "B2GP-PLYP-D3(BJ)": 2.51}], "agreement": {"margin": 0.05, "all methods": {"on_each_member's_sign": {"agree": 3, "disagree": 0}, "on_each_pair's_order": {"agree": 3, "disagree": 0}}, "PBE0-D3(BJ) against ωB97M-V": {"on_each_member's_sign": {"agree": 3, "disagree": 0}, "on_each_pair's_order": {"agree": 3, "disagree": 0}, "mean_difference": 0.143, "mean_absolute_difference_as_percent_of_the_mean_size": 5.5, "mean_absolute_difference_in_changes_between_members_as_percent_of_their_mean_size": 18.1}, "r²SCAN-D4 against ωB97M-V": {"on_each_member's_sign": {"agree": 3, "disagree": 0}, "on_each_pair's_order": {"agree": 3, "disagree": 0}, "mean_difference": 0.267, "mean_absolute_difference_as_percent_of_the_mean_size": 10.2, "mean_absolute_difference_in_changes_between_members_as_percent_of_their_mean_size": 23.6}, "B2GP-PLYP-D3(BJ) against ωB97M-V": {"on_each_member's_sign": {"agree": 3, "disagree": 0}, "on_each_pair's_order": {"agree": 3, "disagree": 0}, "mean_difference": 0.407, "mean_absolute_difference_as_percent_of_the_mean_size": 15.6, "mean_absolute_difference_in_changes_between_members_as_percent_of_their_mean_size": 25.2}}}]}